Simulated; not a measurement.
{"step": "Rh(C2H4)2(acac)* → Rh(C2H4)(acac)* + C2H4*", "covered_by": "acac*, 2 in the cell, or 1.3 a nm²", "abbreviations": {"acac": "acetylacetonate, C5H7O2"}, "face": "Rh(111)", "about": "Part of a network of reactions for the thermal atomic layer deposition of Rh on itself. The slab was cut from the crystal at rev-vdW-DF2's lattice (a = 3.811 Å), and is 6.6 Å thick, with its lowest 50% of atoms held. In rev-vdW-DF2's tests of this slab with Cl, CO and an adatom, a finer k-mesh than the energies' moved an energy of adsorption by up to 0.01 eV (0.6%), a wider cell (where the site was the same) by 0.04 eV (2.1%), and more held layers by 0.06 eV (3.0%), where the percentages are of those energies' mean size. The clean slab has no moment in rev-vdW-DF2, but r²SCAN+rVV10 has a magnetic state that is 3 meV an atom lower, which isn't used.", "method": "Plane-wave PAW DFT in our DFT code. rev-vdW-DF2 made the structures and vibrations, from starts that learned potentials proposed, and r²SCAN+rVV10, optB88-vdW and RPBE are single points on those structures. optB88-vdW is close kin to rev-vdW-DF2, so their agreement shows little. RPBE has no dispersion, so it binds large fragments too weakly, to the slab and to each other. A star marks what is adsorbed. Energies are electronic, with no zero-point energy unless they say so. PET-MAD ran with D3 dispersion. The slab is Rh100, with its lowest 50 atoms held, in a cell of 1.57 nm² by 25 Å, with a dipole correction. Its k-mesh is 2×2 shifted for structures and 3×3 for energies, which are extrapolated from a Gaussian smearing of 0.2 eV. Each energy had a search for lower electronic states. rev-vdW-DF2's also tested for a magnet, and the other methods have spin only where it found one. In a bond or a structure the slab's atoms are marked (s) and the layer's (l), and z is from the slab's highest atom under the layer alone. Atoms count as bonded within 1.22 times the sum of their covalent radii plus 0.1 Å, and hollows of different stacking aren't told apart. Wavenumbers are with the slab held still, so by the reduced mass the stretch of a bond to one of its atoms is too low, by up to about half where that atom is much the lighter. The layer is held still too, so the stretch of a heavy atom's bond to one of its light atoms can be several times too low. The layer's copies are spectators, and whatever the equation names is added to them. Every structure has that same count, which stay whole on the slab but are arranged anew, and its energy is taken against the layer alone, as its own search arranged it, which needn't be the lowest way. What is added can squeeze the spectators into the rest of a small cell, which can cost more than on a wide face at this coverage. Only a metal atom that is added, bare or in a complex, may bond to spectators, and not if one of its ligands is their like. Any other bond to one counts as another species, and so as another step. Whether such a layer would form, or last at a process's temperature, isn't tested here. Each reactant and product is at its lowest found, in a cell of its own with the whole layer. But Rh(C2H4)2(acac)* was sought by landing the free molecule, so a lower form may lie behind a barrier. A path may pass through such a form, and the values still count from the given one.", "the_layer_alone_in_rev-vdW-DF2": {"copies_by_their_bonds": {"C to 1 Rh (×3); O to 1 Rh; O to 2 Rh": 2}}, "search": "The learned potential PET-MAD began 32 scans, tried tops in 96 further arrangements of the spectators, and refined the lowest. DFT tried 3 of its lowest paths, and a lower one may exist. Moves between sites, of the spectators too, are taken to be faster than the step.", "known_errors": ["Against 15 barriers of small molecules on Ru, Rh, Ir and NiAl, derived from measurements (three are those of functionals that match molecular beams, one of them RPBE), the mean absolute error was 0.41 eV (46% of the mean size) in rev-vdW-DF2, 0.50 (55%) in r²SCAN+rVV10, 0.35 (39%) in optB88-vdW and 0.16 (18%) in RPBE. On average rev-vdW-DF2 put the 7 from the gas 0.56 eV (77%) too low, the 5 splittings on the surface 0.29 eV (31%) too low and the 3 recombinations 0.28 eV (22%) too high. In rev-vdW-DF2, 29 differences between them of over 0.2 eV (0.87 on average) were 58% off, and 86% had the right sign. So rev-vdW-DF2 missed our pass mark (0.2 eV and 25%, with differences under 50% off and 85% right in sign). RPBE met it. Trends between faces are barely tested. No measured case had a halogen, a precursor or a large ligand, or was on Mo or a silicide.", "In all 26 whole reactions that were checked against tabulated enthalpies (of metal halides, carbonyls and RuO₄), all four methods put the way from the gaseous precursor to the film too far uphill, by a mean 1.6 to 1.9 eV a molecule (47% to 57% of the mean size). Their spread doesn't show this error, and how it's shared among the steps is unknown.", "That check is of clean faces. Among spectators only two values were checked, water's binding among O on Ru and CO's barrier to burning among O on Rh (with 0.44 of a layer, against the measured 0.5), and the mean absolute error was 0.18 eV (20% of the mean size) in rev-vdW-DF2, 0.33 (37%) in r²SCAN+rVV10, 0.18 (21%) in optB88-vdW and 0.27 (30%) in RPBE. These are too few for a pass.", "A lower arrangement may exist. A fragment that is no step's reactant has seldom had such a start.", "Of 161 random states and tops on covered faces, a search twice as long from another seed found one lower by over 0.1 eV for 29 (18%), by 1.12 eV at most, and only a higher one for 25. It found one for 1 of the 2 that had none.", "In 14 random cases with no spin in the narrower cells, VASP's r²SCAN+rVV10 gave the saddles' heights over their two ends within 0.008 eV of this program's on average (1.0% of their mean size), and 0.04 eV at worst."], "outcome": "The top is a saddle that was converged on DFT's forces, with a negative curvature along its mode. DFT relaxations from its two sides gave the structures before and after it. Those could stop at 0.05 eV/Å, so either may be a shelf and no true minimum. It's the highest point of a path of several stages, not all of which DFT followed.", "top_above_the_reactants_eV": {"covered": {"rev-vdW-DF2": 0.57, "r²SCAN+rVV10": 0.71, "optB88-vdW": 0.61, "RPBE": 0.58, "range": "0.14 eV, 23% of their mean size (0.14 eV without RPBE)"}, "clean": {"rev-vdW-DF2": 0.38, "r²SCAN+rVV10": 0.44, "optB88-vdW": 0.43, "RPBE": 0.51}}, "top_above_the_free_molecule_eV": {"covered": {"rev-vdW-DF2": -1.73, "r²SCAN+rVV10": -2.24, "optB88-vdW": -1.8, "RPBE": 1.64, "range": "3.88 eV, 209% of their mean size (0.51 eV without RPBE)", "signs": "differ, but only by RPBE's"}, "clean": {"rev-vdW-DF2": -2.08, "r²SCAN+rVV10": -2.67, "optB88-vdW": -2.06, "RPBE": 0.98}}, "rise_of_the_top_from_the_clean_face_eV": {"rev-vdW-DF2": 0.35, "r²SCAN+rVV10": 0.43, "optB88-vdW": 0.26, "RPBE": 0.66, "range": "0.40 eV, 94% of their mean size (0.17 eV without RPBE)", "signs": "agree"}, "entrance": "PET-MAD pressed the molecule through the layer onto the slab and lifted it off in several ways, and DFT relaxed only the highest point of the lowest one or two, with the height of its centre held and springs that keep its bonds from stretching far, which can raise it. A point whose layer then moved by over 0.8 Å is passed over, so the easiest way in may be lower. It lay 3.1 Å from the slab, and at -0.50 eV against the free molecule in rev-vdW-DF2. So no clear barrier over the gas was seen, but the potential may hide one further in. The layer moved by up to 0.7 Å in that relaxation, so a point further in may lie higher.", "rates": {"about": "By transition-state theory, at kT/h over the highest in free energy of the top and the two sides, with no tunnelling, diffusion or count of equivalent paths. Where two fragments meet, a constant is per site, and is to be multiplied by both coverages. The adsorbate's atoms vibrate harmonically on a rigid slab, with imaginary modes and those under 50 cm⁻¹ raised to that, which understates the entropy of what is loosely bound. They leave out the layer's own vibrations and the entropy of its arrangements. The products apart have no energy here, so no rise to them is counted.", "°C": [200, 300, 400], "forward": {"rev-vdW-DF2_zero_point_change_to_the_top_eV": -0.1, "rev-vdW-DF2_prefactor_over_the_top_at_300_°C_per_s": "1.0e+13", "log10_rate_constant_per_s": {"rev-vdW-DF2": [7.9, 8.9, 9.5], "r²SCAN+rVV10": [6.5, 7.7, 8.5], "optB88-vdW": [7.5, 8.5, 9.2], "RPBE": [7.8, 8.8, 9.5], "range": [1.4, 1.2, 1.0], "range_without_RPBE": [1.4, 1.2, 1.0]}}, "from_the_gas": {"about": "Of an ideal gas that is trapped at every collision, and then either leaves or takes this step, on 15 sites a nm². It assumes a free way to where the path begins, which may be a ready hole in the layer, so the real chance may be orders of magnitude lower.", "collisions_per_site_and_s_at_10_Pa": [5000.0, 4600.0, 4200.0], "log10_chance_per_collision_if_the_way_in_is_free": {"rev-vdW-DF2": [0.0, 0.0, 0.0], "r²SCAN+rVV10": [0.0, 0.0, 0.0], "optB88-vdW": [0.0, 0.0, 0.0], "RPBE": [-23.8, -20.9, -18.8], "range": [23.8, 20.9, 18.8], "range_without_RPBE": [0.0, 0.0, 0.0]}}}, "in_rev-vdW-DF2": {"apart": {"Rh(C2H4)2(acac)*": "Rh to 2 Rh; C to 1 Rh (×3); O to 1 Rh (×2)"}, "along_the_path": {"before": {"eV_against_the_top_on_the_structures_mesh": -0.34, "parting_Rh1–C8_Å": 2.35, "bonded": "Rh to 2 Rh; C to 1 Rh (×5); O to 1 Rh (×2)"}, "top": {"eV_against_the_top_on_the_structures_mesh": 0.0, "parting_Rh1–C8_Å": 2.96, "bonded": "Rh to 3 Rh; C to 1 Rh (×5); O to 1 Rh"}, "after": {"eV_against_the_top_on_the_structures_mesh": -0.28, "parting_Rh1–C8_Å": 3.43, "bonded": "Rh to 3 Rh; C to 1 Rh (×4); O to 1 Rh"}}, "at_the_top": {"bonds_to_the_slab_Å": {"Rh1–Rh(s)": [2.64, 2.7, 2.84], "C8–Rh(s)": [2.09], "C11–Rh(s)": [2.12], "C18–Rh(s)": [2.5], "C20–Rh(s)": [2.18], "C22–Rh(s)": [2.19], "O27–Rh(s)": [2.11]}, "own_bonds_Å": {"Rh1–C2": 2.13, "Rh1–C5": 2.11, "C2–C5": 1.42, "Rh1–H9": 1.95, "C8–C11": 1.47, "C14–C18": 1.51, "Rh1–O19": 2.0, "C18–O19": 1.3, "C18–C20": 1.44, "C20–C22": 1.48, "C22–C23": 1.51, "Rh1–O27": 2.21, "C22–O27": 1.37}, "bader_charge_e": -0.33, "bader_charges_e": {"Rh1": 0.58, "C2": -0.1, "C5": -0.1, "C8": -0.13, "C11": -0.11, "C14": 0.02, "C18": 0.67, "O19": -1.02, "C20": -0.11, "C22": 0.5, "C23": 0.03, "O27": -0.99}, "work_function_eV": {"the_layer_alone": 4.63, "with_it": 4.11}, "wavenumbers_cm-1": "104i 56 77 80 93 110 123 135 157 167 169 172 195 199 207 215 247 267 280 316 390 396 403 418 464 473 479 540 550 555 652 654 702 806 818 831 863 881 911 924 937 940 960 984 986 991 998 1034 1099 1117 1172 1182 1183 1213 1316 1331 1335 1350 1386 1395 1402 1408 1413 1417 1420 1472 2467 2893 2923 2938 2945 2998 3004 3006 3012 3018 3041 3053 3068 3082 3105", "to_the_nearest_spectators_Å": ["H17–H(l) 1.95", "H21–O(l) 2.02"], "structure_Å": "Rh1 0.00 0.00 2.04; C2 0.89 0.07 3.98; H3 1.10 -0.93 4.35; H4 0.26 0.69 4.63; C5 1.74 0.68 3.02; H6 1.79 1.77 2.94; H7 2.63 0.14 2.67; C8 0.70 -2.87 1.90; H9 0.33 -1.89 2.36; H10 0.09 -3.68 2.34; C11 2.16 -3.01 1.95; H12 2.52 -3.98 2.33; H13 2.72 -2.18 2.40; C14 -2.44 3.37 2.92; H15 -2.44 3.32 4.03; H16 -3.43 3.69 2.58; H17 -1.70 4.12 2.61; C18 -2.08 2.02 2.37; O19 -0.82 1.75 2.55; C20 -3.14 1.15 1.97; H21 -4.12 1.56 2.25; C22 -3.17 -0.33 1.93; C23 -4.11 -1.00 2.91; H24 -3.70 -0.88 3.93; H25 -5.10 -0.54 2.87; H26 -4.20 -2.07 2.69; O27 -1.97 -0.98 1.81; Rh(s) -1.33 -0.59 -0.16; Rh(s) 1.40 -0.55 -0.19; Rh(s) 0.03 1.77 -0.18; Rh(s) 0.08 -2.90 -0.09; Rh(s) 2.74 -2.90 -0.08; Rh(s) -2.68 1.82 -0.05; Rh(s) -4.00 -0.54 -0.08; H(l) -0.42 5.53 3.03; O(l) -6.08 1.86 1.84"}}, "notes": ["On the clean face, the reactants are still whole on both sides of the saddle, so it only changes how they're bound.", "The two faces' tops are bound in unlike ways, so their difference includes a change of path.", "In RPBE the reactant lies above the free molecule at this structure, so barriers and rates from that state mean little there."], "doubts": ["Some of these results are doubtful; see the notes after them."], "notes_on_the_results": {"doubts": ["On PET-MAD 12 of 112 starts of Rh(C2H4)2(acac)* on the clean face broke up, so it may split as it lands. Its state is only the lowest that stayed whole."]}, "run_times": ["a search for a fragment's layers with the learned potential PET-MAD (226 atoms): 5,466 s on 16 vCPUs (AMD EPYC).", "anneals by molecular dynamics, and relaxations with a learned potential, and not DFT (128 atoms): 128 s on one shared H100.", "relaxations with a learned potential, and not DFT (128 atoms): 2 s on one shared H100.", "rev-vdW-DF2 relaxation of a slab in our DFT code, 4 runs (128 atoms): 183 to 239 s each on 16 vCPUs (AMD EPYC).", "rev-vdW-DF2 single point on a slab in our DFT code, with a search for lower electronic states, 4 runs (128 to 155 atoms): 55 to 2,149 s each on 16 vCPUs (AMD EPYC, Intel Xeon).", "a search for a fragment's poses with the learned potential PET-MAD (127 atoms): 2,050 s on 16 vCPUs (AMD EPYC).", "a search for a step's saddles with the learned potential PET-MAD, 2 runs (127 to 155 atoms): 3,416 to 5,079 s each on 16 vCPUs (AMD EPYC).", "a search for a fragment's poses among spectators with the learned potential PET-MAD (155 atoms): 2,870 s on 16 vCPUs (Intel Xeon).", "rev-vdW-DF2 search for a saddle and its ends in our DFT code, with the learned potential PET-MAD choosing the steps (155 atoms): 3,898 s on 16 vCPUs (AMD EPYC).", "r²SCAN+rVV10 single point on a slab in our DFT code, with a search for lower electronic states, 2 runs (128 to 155 atoms): 368 to 434 s each on 16 vCPUs (AMD EPYC).", "optB88-vdW single point on a slab in our DFT code, with a search for lower electronic states, 2 runs (128 to 155 atoms): 114 to 130 s each on 16 vCPUs (AMD EPYC).", "RPBE single point on a slab in our DFT code, with a search for lower electronic states, 2 runs (128 to 155 atoms): 96 to 154 s each on 16 vCPUs (AMD EPYC, Intel Xeon).", "rev-vdW-DF2 force constants of an adsorbate by finite differences in our DFT code, 5 runs (155 atoms): 1,052 to 2,787 s each on 16 vCPUs (AMD EPYC, Intel Xeon)."]}